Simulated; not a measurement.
{"formula": "Li4Ba3Si2N6", "space_group": "C2/m", "property": "refractive index and optical absorption", "method": {"name": "r²SCAN by independent particles, moved to HSE06's gap, without excitons, local fields, phonons or spin–orbit coupling", "program": "dft", "known_error": "In our tests on 54 crystals with direct gaps over 1.2 eV, it missed the refractive index measured below the gap by 3% on average, while Abbe numbers were about a quarter too high, and absorption near the edge was often only half the measured."}, "notes": ["The onsets share the error of HSE06's gap. In our tests on 150 semiconductors to which it gave 1 to 4 eV, HSE06 missed the measured gap by 0.3 eV on average, and was up to about 1 eV too narrow in ionic ones.", "Coordinates of k are in the reciprocal axes of the conventional cell.", "The remaining notes are on the crystal's structure and ground state.", "The gap in r²SCAN is typically 20 to 30% too narrow, by our tests."], "values": {"refractive_index_at_long_wavelengths": 2.27, "electronic_permittivity": 5.16, "refractive_index_at_589_nm": 2.39, "refractive_index_at_589_nm_by_polarisation": {"at 38° from c": 2.28, "at 39° from a": 2.41, "along b": 2.47}, "birefringence_at_long_wavelengths": 0.126, "birefringence_at_589_nm": 0.191, "abbe_number": null, "onset_of_direct_absorption_at_1_per_μm_eV": 2.73, "onset_above_band_gap_eV": 0.07, "onset_of_direct_absorption_at_10_per_μm_eV": 3.58, "direct_absorption_at_589_nm_per_μm": 0, "efficiency_of_an_ideal_solar_cell_0.5_μm_thick_by_direct_absorption_percent": 7.4}, "structure": {"cell": {"a": 6.55, "b": 9.589, "c": 6.404, "beta": 90.83}, "sites": [["Li", "8j", 0.139, 0.3253, 0.1169], ["Ba", "2a", 0, 0, 0], ["Ba", "4h", 0, 0.191, 0.5], ["Si", "4i", 0.3993, 0, 0.324], ["N", "4i", 0.3325, 0, 0.6098], ["N", "8j", 0.182, 0.349, 0.8029]], "relaxed_in": "r²SCAN", "starting_structure": "a calculated one from the Open Quantum Materials Database"}, "ground_state": {"method": "r²SCAN", "program": "dft", "energy_above_hull_meV_per_atom": 20, "magnetic_order": "none"}, "notes_on_the_results": {"notes": ["Every transition is moved up by 0.64 eV, which makes the least direct gap 2.71 eV, as in HSE06. The band gap in HSE06 is 2.66 eV, and without phonons nothing is absorbed between the two.", "The transition across r²SCAN's least direct gap, at a point near k = (0.04, 1, −0.07), is weak: its Kane energy 2|p|²/m is 0.43 eV, as a mean over polarisations. The first transition at that point whose mean Kane energy is 1 eV or more lies 2.88 eV higher.", "Some polarisation reaches 1 per μm at 2.71 eV, and at 3.34 eV all of them do, a spread of 0.63 eV. The first polarisation lies along b and the last at 20° from c, 90° apart.", "Up to 10 eV, the mean ε₂, smoothed by 0.1 eV, has peaks of 3.4 at 4.1 eV and 6.6 at 6.8 eV.", "The mean index rises by 0.1133 from 656 to 486 nm, for an Abbe number of 12.3, which doesn't count, since the crystal absorbs at or near those wavelengths.", "Sunlight (AM1.5G) offers 4.4 mA/cm² above the band gap of 2.66 eV, of which a film 500 nm thick on a mirror, with no reflection at its front, absorbs 3.4. With only the radiative loss of a perfect absorber with that gap, a film's efficiency would be 7.4%."]}, "run_times": {"this_property": ["HSE06 single point with band energies (15 atoms, 48 k-points, bands at 8 k-points): 26 s on 16 vCPUs (Intel Xeon).", "r²SCAN single point with independent-particle optics (15 atoms, 72 k-points, 36-point k-mesh for the optics, 100 bands, k·p interpolation between the k-points): 72 s on 4 vCPUs (Intel Xeon).", "r²SCAN single point with independent-particle optics (15 atoms, 72 k-points, 1 k-point for the optics, 37 empty bands): 30 s on 4 vCPUs (Intel Xeon).", "Together these used 14 vCPU-minutes."]}}